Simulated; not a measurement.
{"formula": "MoZn7", "space_group": "Fm-3m", "property": "plasma frequency and Fermi velocity", "method": {"name": "r²SCAN", "program": "The DFT code and BoltzTraP2 26.3.1", "known_error": "In our tests on 28 metals, its plasma frequencies missed the measured ones by 13% in the median and were mostly too high, most of all in the magnets Fe and FeSn, at 1.7 and 2.6 times the measured."}, "notes": ["BoltzTraP2 interpolated the bands from 72 irreducible k-points. The sums over the Fermi surface are at 300 K, without spin–orbit coupling. The plasma frequency is Drude's, unscreened. All electrons are taken to have one mean free path λ, which isn't calculated. Correlations that make electrons heavier are left out."], "values": {"plasma_frequency_eV": 4.51, "rms_fermi_velocity_1e5_m_per_s": 6.4, "resistivity_times_mean_free_path_1e-16_ohm_m2": 16.2}, "structure": {"cell": {"a": 7.703}, "sites": [["Mo", "4a", 0, 0, 0], ["Zn", "4b", 0.5, 0.5, 0.5], ["Zn", "24d", 0, 0.25, 0.25]], "relaxed_in": "r²SCAN", "starting_structure": "a calculated one from the Materials Project"}, "ground_state": {"method": "r²SCAN", "program": "dft", "energy_above_hull_meV_per_atom": 23, "magnetic_order": "none"}, "run_times": {"this_property": ["r²SCAN single point with band energies, 2 runs (8 atoms, 7×7×7 k-mesh): 4 s (bands at 35 k-points) and 6 s (bands at 72 k-points) on 4 vCPUs (AMD EPYC).", "r²SCAN single point with band energies (8 atoms, 7×7×7 k-mesh, bands at 320 k-points): 8 s on 16 vCPUs (Intel Xeon).", "BoltzTraP2, band interpolation and Boltzmann transport, 2 runs (8 atoms, 5 bands): 10 s (35 irreducible k-points) and 11 s (72 irreducible k-points) on 4 vCPUs (AMD EPYC).", "Together these used 4.2 vCPU-minutes."]}}